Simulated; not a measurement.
{"formula": "Sr2HfRuO6", "space_group": "I4/m", "property": "electronic permittivity and Born charges", "method": {"name": "HSE06 perturbation theory, with the ions held, on the structure from r²SCAN", "program": "dft", "known_error": "In our tests of HSE06 on 15 magnetic insulators, beside four in which it gave no value or didn't finish, the electronic permittivity was typically 6% from the measured one, and no crystal's mean error was much over 10%, except in two compounds of Eu, whose values were 20 and 51% too high, but no tested crystal had a moment on a 4d or 5d metal."}, "notes": ["HSE06, or a U, can also open a gap in a crystal that is really a metal, and an insulator's response then doesn't apply to it.", "The remaining notes are on the crystal's structure and ground state.", "Without a U, r²SCAN can turn an insulating oxide or halide with moments into a metal.", "The magnetic orders were compared without spin–orbit coupling, which is strong on Ru, and can change which is lowest.", "r²SCAN can give a metal moments that are too large, or that the real one lacks, and can choose the wrong order."], "caution": "Some of these results are doubtful; see the notes after them.", "values": {"electronic_permittivity": null, "refractive_index": null, "principal_refractive_indices": null, "birefringence": null, "reflectance_below_the_gap": null, "electronic_polarisability_Å3_per_formula_unit": null, "electronic_permittivity_tensor": null, "born_charges_e": null}, "structure": {"cell": {"a": 5.643, "c": 8.088}, "sites": [["Sr", "4d", 0, 0.5, 0.25], ["Hf", "2a", 0, 0, 0], ["Ru", "2b", 0, 0, 0.5], ["O", "4e", 0, 0, 0.2541], ["O", "8h", 0.2157, 0.2937, 0]], "relaxed_in": "r²SCAN", "starting_structure": "a calculated one, made by putting other elements into a structure from the Materials Project or the Crystallography Open Database and relaxing it with the learned potential PET-OMat"}, "ground_state": {"method": "r²SCAN", "program": "dft", "energy_above_hull_meV_per_atom": 8, "magnetic_order": "ferromagnetic"}, "notes_on_the_results": {"notes": ["No permittivity is given. In HSE06 this magnet came out with no gap, or almost none. Its states weren't searched in that functional, so that needn't be the lowest.", "The crystal has no gap in r²SCAN, and a separate run found one of 0.78 eV in HSE06. That gap is from a start with the d or f orbitals filled another way, which ends 27 meV per atom below the usual start, with no atom moved. That gap is without spin–orbit coupling, which could narrow or close it. A run from such a start needn't keep the magnetic order.", "The remaining notes are on the crystal's structure and ground state.", "The Ru ions lie on a symmetry axis and, by a rough count from the net moment, may have their d level partly filled. Uniform strains that split it led to no clearly lower state, but no run started from a Jahn–Teller distortion that alternates from ion to ion. So r²SCAN could have missed a gap that needs such a distortion, or an order of the orbitals or charges."]}, "run_times": {"this_property": ["HSE06 single point (10 atoms, 4×4×4 k-mesh, spin-polarised): 34 s on 16 vCPUs (AMD EPYC)."]}}